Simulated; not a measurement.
{"material": "amorphous La₀.₆Lu₀.₄O₁.₅ on monolayer MoS₂", "family": "amorphous insulators on monolayer channels", "design": {"channel": "MoS2", "host": "La", "guest": "Lu", "share": 0.4, "nitrogen": 0}, "what": "one periodic stack of amorphous La₀.₆Lu₀.₄O₁.₅ and monolayer MoS₂, with two interfaces", "formula": "La24Lu16Mo12H8O64S24", "method": "A stack is periodic, with one perfect trigonal prismatic sheet of 12 formula units between the two faces of a film of the insulator. The film was melted and quenched alone by the learned potential PET-MAD, with every mass set to 25 u, and four hydrogens on each face, which extra anions balance (two H₂O in an oxide). Restraints kept it within 21 Å, the anions apart, and each hydrogen on an anion near its face. That potential, with D3's dispersion, laid the sheet on the film and set the stack's height. Then r²SCAN+rVV10 relaxed its atoms for up to about eight steps at Γ, and r²SCAN at one other k-point lined up the sheet and the film's middle by the potentials at their atoms. The insulator's edges are medians over 6 cells of the glass alone, which PET-MAD quenched and r²SCAN relaxed. They are from PBE0 with 1/ε∞ of exact exchange, in one snapshot of PET-MAD's zero-point and 300 K vibrations. The sheet is cut from the 2H crystal, as r²SCAN+rVV10 relaxes that. Its edges are the free sheet's in HSE06, each moved as spin–orbit coupling moves r²SCAN's. The code is our DFT code, but for the crystal, the spin–orbit shifts and the glass's ε∞, which are VASP's.", "check_against_measurements": {"summary": "This method failed its check, against 20 barriers for holes by photoemission on MoS₂ and WS₂ of one or more layers. A change of insulator was 1.31 eV off (root mean square), where 0.5 was allowed and predicting no change gives 1.28. The values were 1.0 eV off, and the worst, one each of TiO₂ and ZnO, 2.5 eV. Three changes of channel on silica were 0.95 eV off, against 0.57. Six conduction edges by internal photoemission were from 0.4 eV too low to 1.4 eV too high. These figures are from before hydrogen was tethered to the anions in the melt. The channel's gap, which the barrier for electrons subtracts, is unchecked, as are the density, the permittivity and the bonds.", "properties": {}}, "caveats": ["The barriers rest on the dipoles of the film's faces, which the potential and the assumed amount of hydrogen set, and the standard errors leave that out. The potential feels no long-range field, and nothing keeps a film unpolarised. So a stack's barriers are for the film's middle, between faces whose own can differ by 2 eV. An insulator that is grown on a sheet may meet it quite differently, and its screening of the sheet's gap isn't included.", "A stack has a gap if r²SCAN gives it over 0.3 eV at its one k-point. The others are averaged in, and the mean is unsound if they are the majority.", "By our own rule, a cell is partly crystallised if its cations' strongest Bragg peak is over half a perfect crystal's. Glassy ones have 0.15 to 0.4 of it, and some lie between.", "The hybrid's gaps of these glasses can miss those of real films by about 2 eV either way. Silica's is 9.9 eV against a measured 8.9 (Afanas'ev and Stesmans, 2000).", "The quick quench leaves defects in some films, such as molecules of water, or silicon with under four anions."], "this_stack": {"electron_barrier_ev": 3.401, "hole_barrier_ev": -0.245, "r2scan_gap_at_one_k_point_ev": 0.823}, "mean_of_all_stacks": {"electron_barrier_ev": 3.672, "hole_barrier_ev": -0.515, "percent_with_a_gap": 87.5}, "partly_crystallised": false, "strongest_bragg_peak_of_the_cations": 0.398, "closest_pair_across_without_hydrogen": {"atoms": "S–O", "angstrom": 2.77}, "hydrogens_on_no_anion": 0, "oxygens_with_two_or_more_hydrogens": 0, "quench_ps": 15.6, "structure_from_learned_potential": {"lattice_angstrom": [[11.0, 0.0, 0.0], [-5.5, 9.526, 0.0], [0.0, 0.0, 26.326]], "sites_fractional": [["Mo", 0.1729, 0.6629, 0.0697], ["S", 0.842, 0.3315, 0.0119], ["S", 0.8397, 0.3315, 0.1293], ["Mo", 0.3378, 0.9951, 0.0701], ["S", 0.0057, 0.6622, 0.0102], ["S", 0.0054, 0.6613, 0.1277], ["Mo", 0.1713, 0.1642, 0.0694], ["S", 0.8381, 0.8309, 0.0093], ["S", 0.8342, 0.8304, 0.1263], ["Mo", 0.3384, 0.4968, 0.0693], ["S", 0.006, 0.165, 0.0104], ["S", 0.0054, 0.1626, 0.129], ["Mo", 0.5054, 0.8302, 0.0698], ["S", 0.172, 0.4969, 0.0107], ["S", 0.1737, 0.4975, 0.1289], ["Mo", 0.5056, 0.3319, 0.0693], ["S", 0.1714, 0.9962, 0.011], ["S", 0.1685, 0.9957, 0.1277], ["Mo", 0.671, 0.6635, 0.0681], ["S", 0.3386, 0.3301, 0.01], ["S", 0.3384, 0.3301, 0.1284], ["Mo", 0.8385, 0.9978, 0.0688], ["S", 0.504, 0.6639, 0.0099], ["S", 0.506, 0.6625, 0.1279], ["Mo", 0.6753, 0.1638, 0.0698], ["S", 0.3385, 0.8301, 0.0107], ["S", 0.3388, 0.8297, 0.1295], ["Mo", 0.8388, 0.4967, 0.0694], ["S", 0.5059, 0.1627, 0.0117], ["S", 0.5091, 0.1664, 0.1274], ["Mo", 0.0023, 0.8278, 0.0687], ["S", 0.6723, 0.4958, 0.0098], ["S", 0.6727, 0.4992, 0.128], ["Mo", 0.0071, 0.3308, 0.0704], ["S", 0.6718, 0.9968, 0.0103], ["S", 0.6735, 0.9974, 0.129], ["La", 0.0848, 0.9534, 0.8221], ["La", 0.1124, 0.7711, 0.3674], ["La", 0.6861, 0.7016, 0.5806], ["La", 0.0988, 0.292, 0.753], ["La", 0.5548, 0.0177, 0.3884], ["O", 0.5536, 0.0148, 0.2963], ["O", 0.2108, 0.8458, 0.2835], ["Lu", 0.8455, 0.9028, 0.3457], ["O", 0.5007, 0.8703, 0.576], ["Lu", 0.3782, 0.8081, 0.2865], ["O", 0.2637, 0.216, 0.307], ["O", 0.033, 0.7285, 0.4535], ["O", 0.0841, 0.0851, 0.4707], ["Lu", 0.9384, 0.8373, 0.4852], ["O", 0.8269, 0.1822, 0.7308], ["O", 0.1865, 0.8308, 0.7755], ["La", 0.4074, 0.0335, 0.6084], ["Lu", 0.7827, 0.1346, 0.2838], ["Lu", 0.997, 0.5166, 0.4664], ["O", 0.7388, 0.5447, 0.6202], ["O", 0.793, 0.9241, 0.5281], ["O", 0.9815, 0.3763, 0.8137], ["O", 0.7434, 0.3118, 0.2922], ["O", 0.3433, 0.6002, 0.642], ["O", 0.8327, 0.8834, 0.4247], ["O", 0.8845, 0.0088, 0.2654], ["Lu", 0.9011, 0.4062, 0.3524], ["O", 0.7159, 0.646, 0.4922], ["La", 0.7925, 0.1731, 0.8227], ["O", 0.3094, 0.3687, 0.7076], ["O", 0.8417, 0.1615, 0.5906], ["La", 0.7641, 0.3011, 0.6785], ["La", 0.2594, 0.1587, 0.4005], ["La", 0.803, 0.9519, 0.7274], ["Lu", 0.627, 0.7636, 0.4571], ["O", 0.2414, 0.3714, 0.3956], ["O", 0.9517, 0.0775, 0.8033], ["La", 0.3433, 0.3523, 0.629], ["O", 0.4456, 0.5165, 0.5599], ["O", 0.3285, 0.4418, 0.7994], ["Lu", 0.1703, 0.6376, 0.6623], ["O", 0.324, 0.578, 0.3106], ["O", 0.5655, 0.4582, 0.2756], ["O", 0.0402, 0.3504, 0.4889], ["O", 0.9553, 0.811, 0.5642], ["O", 0.9453, 0.7932, 0.2204], ["O", 0.5638, 0.1575, 0.8095], ["O", 0.0165, 0.7138, 0.6655], ["O", 0.9256, 0.8276, 0.747], ["La", 0.2741, 0.372, 0.4958], ["O", 0.8705, 0.4576, 0.5338], ["O", 0.5142, 0.3798, 0.848], ["O", 0.7936, 0.8346, 0.6506], ["O", 0.3522, 0.1028, 0.2227], ["O", 0.0247, 0.0989, 0.6848], ["O", 0.4157, 0.2933, 0.4678], ["O", 0.5153, 0.1632, 0.6812], ["O", 0.261, 0.0327, 0.8889], ["O", 0.5809, 0.1711, 0.5427], ["O", 0.0593, 0.9574, 0.3498], ["O", 0.1513, 0.3, 0.578], ["O", 0.6495, 0.984, 0.4619], ["O", 0.3519, 0.8097, 0.3685], ["O", 0.5334, 0.7657, 0.2471], ["Lu", 0.9976, 0.3668, 0.5706], ["O", 0.9315, 0.5941, 0.3258], ["O", 0.3069, 0.8663, 0.6706], ["La", 0.1341, 0.9493, 0.6969], ["La", 0.4213, 0.6268, 0.7312], ["Lu", 0.5465, 0.6267, 0.3025], ["O", 0.5597, 0.8683, 0.7536], ["La", 0.4973, 0.2257, 0.2904], ["La", 0.4239, 0.9765, 0.7523], ["Lu", 0.7998, 0.6471, 0.6971], ["O", 0.1676, 0.5495, 0.7333], ["O", 0.8, 0.4739, 0.7362], ["La", 0.1272, 0.9952, 0.2596], ["La", 0.4808, 0.3411, 0.7655], ["O", 0.9716, 0.4536, 0.6385], ["Lu", 0.9485, 0.6247, 0.5903], ["O", 0.3884, 0.6357, 0.4752], ["O", 0.7193, 0.2101, 0.9033], ["O", 0.5565, 0.7115, 0.3794], ["O", 0.7896, 0.0714, 0.3603], ["O", 0.4474, 0.1446, 0.3744], ["La", 0.5047, 0.2124, 0.8889], ["Lu", 0.3232, 0.6098, 0.3957], ["La", 0.8042, 0.5674, 0.2569], ["La", 0.9869, 0.0451, 0.5989], ["La", 0.6431, 0.3693, 0.4939], ["La", 0.0116, 0.5878, 0.7867], ["La", 0.904, 0.1217, 0.4482], ["O", 0.765, 0.7255, 0.3018], ["Lu", 0.1933, 0.3591, 0.3174], ["O", 0.2645, 0.11, 0.7652], ["O", 0.593, 0.5729, 0.7239], ["O", 0.9768, 0.716, 0.8563], ["O", 0.9871, 0.3032, 0.3073], ["Lu", 0.3591, 0.6614, 0.5635], ["Lu", 0.6698, 0.0343, 0.5421], ["O", 0.8068, 0.3657, 0.4276], ["O", 0.2358, 0.0945, 0.6164], ["O", 0.1519, 0.6215, 0.5685], ["O", 0.1005, 0.5445, 0.3934], ["H", 0.9755, 0.7873, 0.1865], ["H", 0.3686, 0.0487, 0.1978], ["H", 0.8394, 0.9273, 0.2435], ["H", 0.5493, 0.7608, 0.2113], ["H", 0.2265, 0.9685, 0.9171], ["H", 0.7735, 0.2369, 0.9342], ["H", 0.9058, 0.6732, 0.882], ["H", 0.3534, 0.4525, 0.8348]]}, "structure_after_r2scan": {"lattice_angstrom": [[11.0, 0.0, 0.0], [-5.5, 9.526, 0.0], [0.0, 0.0, 26.326]], "sites_fractional": [["Mo", 0.1756, 0.6096, 0.0666], ["S", 0.8451, 0.2769, 0.0089], ["S", 0.8424, 0.2757, 0.1268], ["Mo", 0.3418, 0.9427, 0.0668], ["S", 0.0081, 0.6084, 0.0072], ["S", 0.0088, 0.6096, 0.1257], ["Mo", 0.176, 0.1097, 0.0663], ["S", 0.8419, 0.7768, 0.0057], ["S", 0.8383, 0.7758, 0.1242], ["Mo", 0.3426, 0.4435, 0.0657], ["S", 0.0103, 0.1115, 0.0071], ["S", 0.0091, 0.1081, 0.126], ["Mo", 0.5089, 0.7766, 0.066], ["S", 0.1748, 0.4431, 0.0071], ["S", 0.178, 0.4443, 0.1262], ["Mo", 0.5085, 0.2758, 0.0666], ["S", 0.1745, 0.9417, 0.0076], ["S", 0.1737, 0.9419, 0.125], ["Mo", 0.6744, 0.6098, 0.065], ["S", 0.3424, 0.2756, 0.0067], ["S", 0.3425, 0.2777, 0.1253], ["Mo", 0.8419, 0.9432, 0.0656], ["S", 0.5079, 0.6103, 0.0059], ["S", 0.5092, 0.6095, 0.125], ["Mo", 0.6762, 0.1097, 0.0667], ["S", 0.3413, 0.7763, 0.0071], ["S", 0.3428, 0.7763, 0.1259], ["Mo", 0.8423, 0.4425, 0.0671], ["S", 0.5088, 0.1085, 0.0076], ["S", 0.5101, 0.11, 0.1259], ["Mo", 0.0066, 0.7753, 0.0661], ["S", 0.6759, 0.4414, 0.0069], ["S", 0.6749, 0.4445, 0.1258], ["Mo", 0.0107, 0.2771, 0.0675], ["S", 0.6753, 0.9441, 0.0065], ["S", 0.6758, 0.9423, 0.1256], ["La", 0.0688, 0.9673, 0.8263], ["La", 0.1212, 0.7964, 0.3711], ["La", 0.6835, 0.7075, 0.5814], ["La", 0.1111, 0.2964, 0.7612], ["La", 0.5625, 0.0506, 0.3898], ["O", 0.5597, 0.0393, 0.2936], ["O", 0.2174, 0.8687, 0.2832], ["Lu", 0.8296, 0.9116, 0.3481], ["O", 0.48, 0.8899, 0.5751], ["Lu", 0.384, 0.8314, 0.2886], ["O", 0.2555, 0.2289, 0.3022], ["O", 0.0495, 0.7635, 0.4559], ["O", 0.0813, 0.1066, 0.4705], ["Lu", 0.9417, 0.8603, 0.4866], ["O", 0.7844, 0.1783, 0.7332], ["O", 0.1929, 0.8684, 0.7786], ["La", 0.406, 0.0591, 0.6102], ["Lu", 0.7893, 0.1619, 0.2859], ["Lu", 0.0336, 0.5626, 0.4771], ["O", 0.7429, 0.5578, 0.6229], ["O", 0.771, 0.922, 0.5295], ["O", 0.9815, 0.3938, 0.8157], ["O", 0.7443, 0.3366, 0.2952], ["O", 0.3322, 0.6156, 0.6402], ["O", 0.8344, 0.9045, 0.4263], ["O", 0.8788, 0.0291, 0.262], ["Lu", 0.9067, 0.429, 0.3593], ["O", 0.7184, 0.6602, 0.491], ["La", 0.7872, 0.1956, 0.8228], ["O", 0.3096, 0.3868, 0.7096], ["O", 0.835, 0.1723, 0.5898], ["La", 0.7621, 0.325, 0.6794], ["La", 0.2513, 0.1771, 0.3991], ["La", 0.7955, 0.9648, 0.7303], ["Lu", 0.6297, 0.7798, 0.4586], ["O", 0.2412, 0.3921, 0.3913], ["O", 0.9321, 0.0876, 0.8075], ["La", 0.3341, 0.3676, 0.6297], ["O", 0.441, 0.531, 0.5598], ["O", 0.3372, 0.4705, 0.8036], ["Lu", 0.1725, 0.6601, 0.6673], ["O", 0.3277, 0.602, 0.3085], ["O", 0.5644, 0.4732, 0.2762], ["O", 0.0441, 0.3695, 0.4886], ["O", 0.9519, 0.828, 0.5652], ["O", 0.9699, 0.7842, 0.2147], ["O", 0.5477, 0.1732, 0.8118], ["O", 0.0204, 0.7385, 0.6662], ["O", 0.9237, 0.8425, 0.751], ["La", 0.2734, 0.3847, 0.497], ["O", 0.8686, 0.4773, 0.532], ["O", 0.5071, 0.3972, 0.8526], ["O", 0.7865, 0.8451, 0.6529], ["O", 0.3395, 0.1133, 0.2161], ["O", 0.0178, 0.1154, 0.6887], ["O", 0.4124, 0.3072, 0.4634], ["O", 0.5074, 0.1943, 0.6858], ["O", 0.2452, 0.0431, 0.8965], ["O", 0.5785, 0.1898, 0.5439], ["O", 0.0478, 0.9672, 0.3481], ["O", 0.1439, 0.3092, 0.5782], ["O", 0.6468, 0.0018, 0.4615], ["O", 0.3638, 0.8333, 0.3696], ["O", 0.5201, 0.7757, 0.2414], ["Lu", 0.9921, 0.3755, 0.5709], ["O", 0.9222, 0.6173, 0.3359], ["O", 0.3119, 0.8896, 0.6731], ["La", 0.1368, 0.9727, 0.7019], ["La", 0.4219, 0.6393, 0.7328], ["Lu", 0.5462, 0.6453, 0.299], ["O", 0.5539, 0.8748, 0.7581], ["La", 0.4874, 0.2346, 0.2876], ["La", 0.4331, 0.9911, 0.7519], ["Lu", 0.8025, 0.666, 0.6994], ["O", 0.1775, 0.5829, 0.7376], ["O", 0.8117, 0.4963, 0.7384], ["La", 0.1125, 0.0024, 0.2614], ["La", 0.4764, 0.3551, 0.7664], ["O", 0.98, 0.479, 0.6368], ["Lu", 0.9489, 0.6423, 0.5916], ["O", 0.392, 0.653, 0.4733], ["O", 0.7121, 0.233, 0.9075], ["O", 0.5723, 0.7331, 0.3755], ["O", 0.7933, 0.0914, 0.3602], ["O", 0.4265, 0.1459, 0.3689], ["La", 0.4907, 0.223, 0.8889], ["Lu", 0.3295, 0.6291, 0.395], ["La", 0.8056, 0.5794, 0.2634], ["La", 0.978, 0.0548, 0.6026], ["La", 0.6508, 0.3856, 0.4909], ["La", 0.0188, 0.6109, 0.7899], ["La", 0.9023, 0.1493, 0.4487], ["O", 0.7652, 0.7576, 0.2901], ["Lu", 0.1962, 0.3814, 0.3135], ["O", 0.2292, 0.149, 0.774], ["O", 0.5932, 0.5823, 0.7261], ["O", 0.9809, 0.7295, 0.8632], ["O", 0.9912, 0.3326, 0.3081], ["Lu", 0.3544, 0.6782, 0.5618], ["Lu", 0.659, 0.0443, 0.5423], ["O", 0.7947, 0.3497, 0.4279], ["O", 0.2283, 0.1106, 0.619], ["O", 0.1445, 0.6291, 0.5521], ["O", 0.1077, 0.5732, 0.3975], ["H", 0.036, 0.7698, 0.1954], ["H", 0.3471, 0.0328, 0.2062], ["H", 0.8214, 0.9331, 0.2499], ["H", 0.5925, 0.8322, 0.2173], ["H", 0.2154, 0.9521, 0.9111], ["H", 0.7955, 0.3009, 0.9247], ["H", 0.8937, 0.6754, 0.8812], ["H", 0.3772, 0.4707, 0.8364]]}, "definitions": "The barrier for holes is the channel's valence edge less the insulator's, and that for electrons is the insulator's conduction edge less the channel's. By our own rule, the glass's valence edge passes over one filled level for every 20 anions, which in oxides usually puts it 0.2 to 0.7 eV under the highest, and with nitrogen can put it further. Its conduction edge passes over up to as many empty levels that are spread over fewer than ten atoms.", "run_times": ["r²SCAN and HSE06 on the channel in our DFT code, 2 runs (3 to 12 atoms): 8 to 30 s each on 16 vCPUs (AMD EPYC, Intel Xeon).", "melt, quench and vibrations of the glass with PET-MAD, 6 runs (95 atoms): 1,756 to 2,484 s each on 4 vCPUs (AMD EPYC).", "r²SCAN relaxation of the glass in our DFT code, 6 runs (95 atoms): 167 to 783 s each on 16 vCPUs (AMD EPYC).", "levels of the glass in our DFT code, once with HSE06 and twice with dielectric-dependent PBE0, 6 runs (95 atoms): 409 to 747 s each on 16 vCPUs (AMD EPYC, Intel Xeon).", "melt and quench of the film with PET-MAD, 16 runs (112 atoms): 1,248 to 2,432 s each on 4 vCPUs (AMD EPYC).", "relaxation of the sheet on the film with PET-MAD and D3, 16 runs (148 atoms): 366 to 640 s each on 4 vCPUs (AMD EPYC).", "r²SCAN+rVV10 relaxation of the stack in our DFT code, 16 runs (148 atoms): 103 to 236 s each on 16 vCPUs (AMD EPYC, Intel Xeon)."]}